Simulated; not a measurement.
{"material": "amorphous W₅₆N₃₉Si₅", "nominal_atomic_percent": {"N": 39.0, "Si": 5.0, "W": 56.0}, "how_its_cells_were_made": "The learned potential PET-MAD-S 1.6 cooled 6 melts of about 100 atoms (starting temperature 3700 to 4200 K) at 82 to 93 K/ps, with its pressure corrected to DFT's, to 45% of their starting temperature, and then to 300 K in a few ps. VASP, in r²SCAN at one k-point, without spin, then relaxed each glass's atoms and volume at 0 K. Springs keep nitrogen atoms from pairing while a cell is hot, so a real melt might lose that nitrogen as gas. So fast a quench leaves more disorder than a real glass has, and the composition may really crystallise or unmix. A quench can leave far fewer Si–N bonds than a sputtered film has.", "cells": 4, "density": {"method": "The volume that VASP's r²SCAN gave after the learned potential's quench.", "known_error": "Against 31 measured amorphous metals it was 3% high on average, and its root-mean-square error in a change was 9%.", "g_per_cm3": 13.9}, "resistivity": {"method": "Calculated by the Kubo–Greenwood formula, in r²SCAN without spin, by our plane-wave PAW DFT code, at 500 eV on a shifted 3×3×3 mesh. The formula's delta function is broadened to a half-width of 0.1 eV at 1/e of its height. The cells' conductivities are averaged over the axes and then over the cells. The structure is VASP's relaxed one, with no thermal motion, so the temperature enters only by the Fermi function. Spin–orbit coupling, localisation beyond the cell, and a real sample's impurities, voids and surfaces are left out.", "known_error": "It narrowly missed our bar on 93 measured amorphous metals with under 40% of Mn, Fe and Co. It was about 10% low on average, and the root-mean-square error of the logarithm was 26% (32% among films), against 53% for one constant. By a split made afterwards, the 71 that are based on transition metals give 21% against 28%, with 83% of clearly different pairs in the right order, where our bar is 85%. All ten that measure over 300 µΩ cm came out at 0.4 to 0.7 of that. Only one of the 93 held nitrogen, and none was a boride or phosphide of an early transition metal.", "numerical_tests": "In tests on other cells, a 4×4×4 mesh moved seven resistivities by −2 to +7%. In PBEsol, 200 atoms moved three glasses' by about 1%, and raised a better conductor's by 19%. Our own sum on VASP's matrix elements agreed within 3% in three cells, in r²SCAN and PBEsol.", "cautions": ["Some of these results are doubtful; see the notes after them."], "at_300_k_microohm_cm": 295.0, "its_standard_error_over_the_cells": 10.0, "by_cell_microohm_cm": {"1": 290.0, "2": 330.0, "3": 276.0, "4": 289.0}, "at_other_broadenings_microohm_cm": {"0.05 eV": 338.0, "0.2 eV": 260.0, "0.4 eV": 241.0}, "notes_on_the_results": {"cautions": ["In cells 1, 2, 3 and 4, the program found no broadening at which the conductivity is level at 300 K.", "The ten checked alloys that were calculated at over 200 µΩ cm came out at 0.5 to 1.4 of their measured values, and mostly too low."]}}, "thermal_conductivity": {"method": "The electrons' part is from the same Kubo–Greenwood sums, in r²SCAN without spin, by our plane-wave PAW DFT code. The vibrations' part is by the harmonic theory of Allen and Feldman, in r²SCAN without spin, by our plane-wave PAW DFT code. That relaxed the atoms of cells 1 and 2 again, and found the force constants by perturbation theory, at 500 eV and Γ with the levels smeared by 0.2 eV. They were interpolated to 4×4×4 wavevectors, and the theory's delta function was given a standard deviation of 0.66 to 0.67 meV. The structure is frozen at every temperature. Anharmonicity and the long free paths of sound waves are left out.", "known_error": "It failed our check on 17 totals from laboratories, with a root-mean-square error of the logarithm of 44%, against 42% for a guess from one resistivity for all. Without one paper's three Fe–Sn films, whose values are indirect, those are 27 and 39%. By a split made afterwards, the seven non-magnetic ones, all bulk glasses of Zr or Pd, give 9 and 15%, but are too few to judge by. The electrons' part has the resistivity's error. In five non-magnetic glasses the vibrations' part was 0.4 to 0.8 of what the measured total leaves after the Wiedemann–Franz law. Only room temperature was compared.", "cautions": ["Some of these results are doubtful; see the notes after them."], "total_at_300_k_w_per_m_k": 3.05, "electrons_part_at_300_k_w_per_m_k": 2.55, "their_lorenz_number_v2_per_k2": 2.51e-08, "vibrations_part_at_300_k_w_per_m_k": 0.5, "total_by_temperature_w_per_m_k": {"100 K": 1.21, "150 K": 1.69, "200 K": 2.14, "250 K": 2.6, "300 K": 3.05, "400 K": 3.98, "500 K": 4.93, "600 K": 5.91}, "notes_on_the_results": {"cautions": ["In cell 1, some interpolated modes away from Γ are imaginary, and are left out."]}}, "thermopower": {"method": "The same Kubo–Greenwood sums, in r²SCAN without spin, by our plane-wave PAW DFT code.", "known_error": "It isn't converged in the mesh or the broadening, and halving or doubling that flipped its sign in about a third of 270 alloys. In three papers' nine glasses, eight of them based on Ca or Ga, its sign was right, and its root-mean-square error was 4 µV/K, against 6 for guessing zero. It didn't follow their changes with composition.", "at_300_k_microvolt_per_k": -1.6, "its_standard_error_over_the_cells": 0.8, "at_other_broadenings_microvolt_per_k": {"0.05 eV": -4.4, "0.2 eV": -1.2}}, "density_of_states": {"method": "Our sums over the same levels, in r²SCAN without spin, by our plane-wave PAW DFT code, each broadened by exp(−x²/s²) with s = 0.15 eV, and counting both spins.", "known_error": "It wasn't checked against measurements. A measured Sommerfeld coefficient is larger than the bare one, by the electrons' coupling to vibrations and spins.", "at_the_fermi_level_per_ev_and_atom": 0.37, "bare_sommerfeld_coefficient_mj_per_k2_and_mole_of_atoms": 0.87, "by_depth_below_the_fermi_level_per_ev_and_atom": {"0.5 eV": 0.43, "1 eV": 0.5, "1.5 eV": 0.53, "2 eV": 0.56, "2.5 eV": 0.58, "3 eV": 0.59, "3.5 eV": 0.56, "4 eV": 0.53, "4.5 eV": 0.54, "5 eV": 0.54, "5.5 eV": 0.55, "6 eV": 0.58, "6.5 eV": 0.63, "7 eV": 0.63, "7.5 eV": 0.56, "8 eV": 0.48}}, "thermodynamics": {"method": "Our harmonic sums over the modes of cells 1 and 2, in r²SCAN without spin, by our plane-wave PAW DFT code, at constant volume and with no part for electrons or spins.", "known_error": "They weren't checked against measurements. They leave out anharmonicity, expansion, the glass transition and the configurational entropy.", "heat_capacity_j_per_g_k": {"100 K": 0.0977, "150 K": 0.129, "200 K": 0.152, "250 K": 0.169, "300 K": 0.182, "400 K": 0.198, "500 K": 0.207, "600 K": 0.213}, "vibrational_entropy_at_300_k_j_per_k_and_mole_of_atoms": 24.8, "zero_point_energy_mev_per_atom": 58.2}, "notes_on_the_results": {"remarks": ["2 melts gave no relaxation. The relaxation stalled."]}, "run_times": ["r²SCAN ground state and Kubo–Greenwood sums in our DFT code, 4 runs (98 to 102 atoms): 130 to 200 s each on 16 vCPUs (AMD EPYC).", "r²SCAN relaxation, perturbation theory and Allen–Feldman sums in our DFT code, 2 runs (98 to 102 atoms): 444 to 493 s each on 16 vCPUs (AMD EPYC)."]}